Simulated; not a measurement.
{"material": "amorphous B₁O₁.₂₉N₀.₁₄ on Si", "family": "amorphous insulators on silicon, germanium and other cubic channels", "design": {"channel": "Si", "host": "B", "guest": null, "share": 0.3, "nitrogen": 0.1}, "what": "one periodic stack of amorphous B₁O₁.₂₉N₀.₁₄ and Si(001), with two interfaces", "formula": "B60N10O91Si88", "method": "A stack is periodic, with two abrupt interfaces on Si(001), and has no native oxide, interlayer, hydrogen or fixed charge. The insulator has just enough extra anions to take the electrons of the faces' cut bonds. The insulator was melted and quenched between the faces by the learned potential PET-MAD, with every mass set to 25 u, under restraints that keep the channel whole, its back bonds free of anions, the anions apart and the film unpolarised. Then r²SCAN relaxed it for up to about eight steps at one k-point, with the channel's inner planes held, and lined up the two sides by the potentials at their atoms. The insulator's edges are medians over 6 cells of the glass alone, which PET-MAD quenched and r²SCAN relaxed. They are from PBE0 with 1/ε∞ of exact exchange, in one snapshot of PET-MAD's zero-point and 300 K vibrations. The channel's edges are HSE06's at r²SCAN's lattice, with the valence edge raised as spin–orbit coupling raises r²SCAN's. The code is our DFT code, but for the channel's lattice and spin–orbit shift and the glass's ε∞, which are VASP's.", "check_against_measurements": {"summary": "This method failed its check, against internal photoemission from one group on 12 channels and photoemission from seven groups on silicon. Between channels, a change in the insulator's conduction edge over the channel's valence edge was 0.68 eV off (root mean square), where 0.5 was allowed and predicting no change gives 0.70. A change of insulator was 0.69 eV off for electrons, against 0.64, and 0.87 for holes, against 0.92. Without silica, both were about twice as far off as predicting no change. Against internal photoemission, the conduction edges of insulators other than silica lay 0.5 eV too low on silicon, on average, and 0.5 eV too high on germanium. Barriers for holes were 0.7 eV too high on average, and Al₂O₃'s and HfO₂'s on silicon 0.9 to 2.3 eV too high. Nine of the alloy channels weren't compared, SiGe among them. The channel's gap, which the barrier for electrons subtracts, is unchecked, as are the density, the permittivity and the bonds.", "properties": {}}, "caveats": ["The potential feels no long-range field, and it sets where the ions near the interface end up, and so the interface's dipole. Melting eight pairs again in r²SCAN moved their mean barriers by up to 0.7 eV, and the standard errors leave that out.", "A stack has a gap if r²SCAN gives it over 0.3 eV at its one k-point. The others are averaged in, and the mean is unsound if they are the majority.", "By our own rule, a cell is partly crystallised if its cations' strongest Bragg peak is over half a perfect crystal's. Glassy ones have 0.15 to 0.4 of it, and some lie between.", "The hybrid's gaps of these glasses can miss those of real films by about 2 eV either way. Silica's is 9.9 eV against a measured 8.9 (Afanas'ev and Stesmans, 2000)."], "this_stack": {"electron_barrier_ev": 3.91, "hole_barrier_ev": 4.291, "r2scan_gap_at_one_k_point_ev": 0.049}, "mean_of_all_stacks": {"electron_barrier_ev": 3.547, "hole_barrier_ev": 4.659, "percent_with_a_gap": 70.0}, "partly_crystallised": false, "strongest_bragg_peak_of_the_cations": 0.108, "mean_atom_of_the_channel_faces": {"bonds_to_insulator_anions": 2.062, "bonds_to_insulator_cations": 0.0, "bonds_along_the_face": 0.0, "share_with_under_four_bonds": 0.0}, "largest_force_left_ev_angstrom": 0.1, "quench_ps": 13.8, "structure_from_learned_potential": {"lattice_angstrom": [[10.88, 0.0, 0.0], [0.0, 10.88, 0.0], [0.0, 0.0, 33.932]], "sites_fractional": [["Si", 0.9655, 0.9708, 0.3985], ["Si", 0.2768, 0.2762, 0.4006], ["Si", 0.9727, 0.4785, 0.3971], ["Si", 0.2705, 0.764, 0.4067], ["Si", 0.4761, 0.9787, 0.4071], ["Si", 0.7676, 0.2722, 0.4018], ["Si", 0.4849, 0.4772, 0.399], ["Si", 0.7569, 0.7637, 0.4011], ["Si", 0.1259, 0.3743, 0.3608], ["Si", 0.3721, 0.1176, 0.3632], ["Si", 0.1249, 0.8685, 0.3638], ["Si", 0.373, 0.6258, 0.363], ["Si", 0.6233, 0.3681, 0.3595], ["Si", 0.8692, 0.125, 0.3616], ["Si", 0.6133, 0.8743, 0.3629], ["Si", 0.8645, 0.6228, 0.3594], ["Si", 0.0003, 0.2465, 0.3213], ["Si", 0.2447, 0.9982, 0.3221], ["Si", 0.9993, 0.7467, 0.3216], ["Si", 0.2484, 0.5027, 0.3213], ["Si", 0.4962, 0.2416, 0.3213], ["Si", 0.743, 0.9979, 0.322], ["Si", 0.498, 0.7473, 0.3214], ["Si", 0.7442, 0.497, 0.3197], ["Si", 0.125, 0.125, 0.2806], ["Si", 0.375, 0.375, 0.2806], ["Si", 0.125, 0.625, 0.2806], ["Si", 0.375, 0.875, 0.2806], ["Si", 0.625, 0.125, 0.2806], ["Si", 0.875, 0.375, 0.2806], ["Si", 0.625, 0.625, 0.2806], ["Si", 0.875, 0.875, 0.2806], ["Si", 0.0, 0.0, 0.2405], ["Si", 0.25, 0.25, 0.2405], ["Si", 0.0, 0.5, 0.2405], ["Si", 0.25, 0.75, 0.2405], ["Si", 0.5, 0.0, 0.2405], ["Si", 0.75, 0.25, 0.2405], ["Si", 0.5, 0.5, 0.2405], ["Si", 0.75, 0.75, 0.2405], ["Si", 0.125, 0.375, 0.2004], ["Si", 0.375, 0.125, 0.2004], ["Si", 0.125, 0.875, 0.2004], ["Si", 0.375, 0.625, 0.2004], ["Si", 0.625, 0.375, 0.2004], ["Si", 0.875, 0.125, 0.2004], ["Si", 0.625, 0.875, 0.2004], ["Si", 0.875, 0.625, 0.2004], ["Si", 0.0, 0.25, 0.1603], ["Si", 0.25, 0.0, 0.1603], ["Si", 0.0, 0.75, 0.1603], ["Si", 0.25, 0.5, 0.1603], ["Si", 0.5, 0.25, 0.1603], ["Si", 0.75, 0.0, 0.1603], ["Si", 0.5, 0.75, 0.1603], ["Si", 0.75, 0.5, 0.1603], ["Si", 0.125, 0.125, 0.1202], ["Si", 0.375, 0.375, 0.1202], ["Si", 0.125, 0.625, 0.1202], ["Si", 0.375, 0.875, 0.1202], ["Si", 0.625, 0.125, 0.1202], ["Si", 0.875, 0.375, 0.1202], ["Si", 0.625, 0.625, 0.1202], ["Si", 0.875, 0.875, 0.1202], ["Si", 0.0024, 0.9981, 0.0818], ["Si", 0.2518, 0.2495, 0.078], ["Si", 0.0006, 0.4961, 0.0812], ["Si", 0.2511, 0.753, 0.0794], ["Si", 0.4966, 0.0014, 0.0778], ["Si", 0.7488, 0.25, 0.0808], ["Si", 0.4964, 0.499, 0.0798], ["Si", 0.7528, 0.7466, 0.083], ["Si", 0.1239, 0.3788, 0.039], ["Si", 0.3638, 0.1174, 0.0342], ["Si", 0.1162, 0.8701, 0.0408], ["Si", 0.3739, 0.6258, 0.0388], ["Si", 0.6198, 0.3688, 0.0414], ["Si", 0.8751, 0.1217, 0.0436], ["Si", 0.636, 0.8728, 0.0435], ["Si", 0.8673, 0.6144, 0.0439], ["Si", 0.0066, 0.2334, 0.004], ["Si", 0.1978, 0.0138, 0.9954], ["Si", 0.9797, 0.7318, 0.0001], ["Si", 0.2111, 0.5402, 0.0007], ["Si", 0.5045, 0.2426, 0.9989], ["Si", 0.7926, 0.9639, 0.0045], ["Si", 0.5326, 0.7294, 0.0052], ["Si", 0.7246, 0.5125, 0.002], ["O", 0.7702, 0.8199, 0.6242], ["O", 0.0097, 0.6284, 0.8988], ["O", 0.3208, 0.249, 0.499], ["B", 0.7862, 0.9833, 0.5022], ["O", 0.5967, 0.1127, 0.6961], ["O", 0.4693, 0.8049, 0.8999], ["O", 0.1481, 0.9116, 0.6312], ["B", 0.0482, 0.48, 0.5135], ["O", 0.5907, 0.1868, 0.4986], ["B", 0.8467, 0.3607, 0.9458], ["O", 0.1061, 0.391, 0.5353], ["O", 0.108, 0.2019, 0.5015], ["O", 0.533, 0.0039, 0.8347], ["B", 0.6124, 0.7527, 0.8182], ["B", 0.0666, 0.4439, 0.8389], ["B", 0.6457, 0.9706, 0.8463], ["O", 0.0632, 0.931, 0.9029], ["O", 0.264, 0.8624, 0.8902], ["B", 0.8619, 0.4772, 0.7547], ["O", 0.8497, 0.6656, 0.504], ["O", 0.5476, 0.9845, 0.9303], ["B", 0.91, 0.2978, 0.8747], ["B", 0.6768, 0.1356, 0.7274], ["B", 0.5363, 0.688, 0.7063], ["B", 0.6084, 0.1554, 0.4581], ["B", 0.2336, 0.8397, 0.6503], ["O", 0.8432, 0.3371, 0.9069], ["B", 0.7541, 0.7871, 0.8725], ["B", 0.3307, 0.5512, 0.9255], ["O", 0.7508, 0.6826, 0.6773], ["N", 0.7202, 0.7009, 0.4465], ["O", 0.6255, 0.6204, 0.99], ["O", 0.5951, 0.15, 0.9746], ["O", 0.5676, 0.5366, 0.4339], ["B", 0.0267, 0.9016, 0.6405], ["O", 0.0284, 0.6789, 0.7189], ["O", 0.9405, 0.9593, 0.6181], ["B", 0.0096, 0.8902, 0.8678], ["B", 0.3332, 0.9062, 0.4678], ["B", 0.8546, 0.2506, 0.7558], ["O", 0.9909, 0.8325, 0.6727], ["O", 0.4901, 0.7625, 0.8131], ["B", 0.818, 0.9304, 0.6136], ["B", 0.1127, 0.9928, 0.4587], ["O", 0.9203, 0.9621, 0.8518], ["O", 0.5236, 0.7192, 0.6206], ["B", 0.9254, 0.5314, 0.6446], ["O", 0.2031, 0.2287, 0.44], ["B", 0.3773, 0.3518, 0.5069], ["B", 0.34, 0.5201, 0.7874], ["O", 0.4895, 0.8073, 0.5575], ["B", 0.8543, 0.0668, 0.8593], ["N", 0.2394, 0.492, 0.9523], ["B", 0.6852, 0.6455, 0.7605], ["O", 0.4202, 0.0025, 0.7283], ["B", 0.5041, 0.7065, 0.5811], ["O", 0.3583, 0.0294, 0.7947], ["O", 0.8742, 0.3749, 0.4133], ["N", 0.5381, 0.0686, 0.4397], ["B", 0.4451, 0.3653, 0.9283], ["O", 0.9029, 0.8682, 0.9973], ["O", 0.7067, 0.2225, 0.4419], ["B", 0.3873, 0.744, 0.7903], ["B", 0.2878, 0.4103, 0.8199], ["N", 0.2158, 0.9592, 0.4722], ["B", 0.0625, 0.5639, 0.7305], ["O", 0.1701, 0.3781, 0.8304], ["B", 0.0683, 0.2693, 0.5332], ["O", 0.7279, 0.0595, 0.8585], ["B", 0.8041, 0.714, 0.6417], ["B", 0.2248, 0.4285, 0.6967], ["B", 0.7874, 0.7501, 0.4811], ["O", 0.8696, 0.4999, 0.6799], ["N", 0.7746, 0.57, 0.7403], ["O", 0.8404, 0.2041, 0.6088], ["O", 0.3477, 0.8321, 0.765], ["O", 0.4386, 0.6734, 0.5044], ["O", 0.9238, 0.4636, 0.5088], ["O", 0.2028, 0.6884, 0.4434], ["O", 0.7896, 0.1852, 0.7285], ["O", 0.599, 0.7118, 0.7404], ["O", 0.4523, 0.3456, 0.968], ["B", 0.3758, 0.9538, 0.7631], ["O", 0.4307, 0.4855, 0.9153], ["B", 0.0735, 0.3559, 0.6444], ["O", 0.8881, 0.6346, 0.6248], ["O", 0.3805, 0.3782, 0.4155], ["O", 0.0713, 0.5705, 0.8351], ["O", 0.1167, 0.6544, 0.9979], ["O", 0.0746, 0.0001, 0.7588], ["O", 0.4234, 0.497, 0.7577], ["B", 0.4247, 0.0593, 0.8271], ["O", 0.8653, 0.8658, 0.4099], ["O", 0.4957, 0.7856, 0.6855], ["O", 0.3489, 0.4164, 0.6969], ["B", 0.0172, 0.0948, 0.764], ["N", 0.3739, 0.8684, 0.4275], ["O", 0.6094, 0.0861, 0.7588], ["O", 0.9929, 0.2141, 0.5593], ["N", 0.8154, 0.7382, 0.9001], ["O", 0.1187, 0.5721, 0.4968], ["O", 0.3181, 0.6412, 0.7966], ["O", 0.3766, 0.1422, 0.8529], ["O", 0.7387, 0.0139, 0.5976], ["B", 0.6749, 0.1622, 0.5259], ["O", 0.2222, 0.9533, 0.9518], ["B", 0.6699, 0.5782, 0.4526], ["O", 0.1745, 0.5175, 0.7204], ["O", 0.0383, 0.7819, 0.8495], ["B", 0.4245, 0.4949, 0.7174], ["B", 0.1767, 0.3965, 0.9352], ["B", 0.4468, 0.79, 0.5197], ["B", 0.0378, 0.6608, 0.8607], ["B", 0.7511, 0.1365, 0.5902], ["O", 0.38, 0.3576, 0.8421], ["O", 0.8184, 0.3647, 0.7669], ["B", 0.0757, 0.7596, 0.6917], ["O", 0.7831, 0.0955, 0.5149], ["O", 0.5, 0.5701, 0.6964], ["O", 0.022, 0.4655, 0.6315], ["O", 0.6698, 0.1922, 0.5647], ["O", 0.303, 0.6632, 0.9113], ["B", 0.2109, 0.226, 0.4798], ["O", 0.9122, 0.1762, 0.8644], ["O", 0.9865, 0.4922, 0.7534], ["B", 0.8348, 0.5434, 0.4969], ["O", 0.0441, 0.2497, 0.6263], ["O", 0.7691, 0.4485, 0.9609], ["O", 0.9596, 0.1989, 0.7716], ["B", 0.7952, 0.5857, 0.6985], ["B", 0.4558, 0.7813, 0.6473], ["O", 0.7409, 0.9997, 0.9605], ["O", 0.4838, 0.812, 0.9685], ["O", 0.0324, 0.5517, 0.4343], ["O", 0.4053, 0.8893, 0.5001], ["O", 0.9215, 0.2973, 0.9709], ["B", 0.5277, 0.0613, 0.727], ["O", 0.7293, 0.502, 0.4789], ["O", 0.9217, 0.6755, 0.9595], ["B", 0.1191, 0.6059, 0.4577], ["O", 0.1046, 0.1297, 0.9884], ["B", 0.4547, 0.5707, 0.5284], ["O", 0.1567, 0.3507, 0.6741], ["B", 0.6264, 0.0466, 0.9546], ["B", 0.9584, 0.2246, 0.5978], ["B", 0.3475, 0.7741, 0.8993], ["O", 0.1972, 0.7645, 0.6813], ["B", 0.3986, 0.2577, 0.8653], ["O", 0.4448, 0.2696, 0.9031], ["B", 0.1811, 0.9162, 0.9152], ["O", 0.6865, 0.6651, 0.8007], ["O", 0.1265, 0.3087, 0.9198], ["B", 0.9143, 0.682, 0.9196], ["N", 0.6752, 0.8388, 0.8454], ["O", 0.3495, 0.8396, 0.6365], ["B", 0.5048, 0.8673, 0.9329], ["N", 0.7893, 0.8721, 0.4921], ["N", 0.4238, 0.4535, 0.5159], ["O", 0.4981, 0.5903, 0.5663], ["O", 0.9632, 0.3865, 0.852], ["O", 0.0077, 0.0239, 0.4431]]}, "structure_after_r2scan": {"lattice_angstrom": [[10.88, 0.0, 0.0], [0.0, 10.88, 0.0], [0.0, 0.0, 33.932]], "sites_fractional": [["Si", 0.9705, 0.9735, 0.3967], ["Si", 0.2821, 0.28, 0.4003], ["Si", 0.9785, 0.4816, 0.3954], ["Si", 0.2756, 0.7693, 0.4044], ["Si", 0.4817, 0.9849, 0.4052], ["Si", 0.7748, 0.2738, 0.3995], ["Si", 0.492, 0.4801, 0.3976], ["Si", 0.7625, 0.7662, 0.3993], ["Si", 0.1307, 0.376, 0.3601], ["Si", 0.3742, 0.1213, 0.3622], ["Si", 0.129, 0.8713, 0.3627], ["Si", 0.3783, 0.6283, 0.3623], ["Si", 0.6272, 0.3688, 0.3586], ["Si", 0.8739, 0.1267, 0.36], ["Si", 0.6178, 0.8771, 0.362], ["Si", 0.8681, 0.6244, 0.3582], ["Si", 0.0037, 0.2492, 0.3206], ["Si", 0.2474, 0.0008, 0.3213], ["Si", 0.0017, 0.7493, 0.3209], ["Si", 0.2523, 0.505, 0.3208], ["Si", 0.4982, 0.2442, 0.3206], ["Si", 0.7461, 0.9996, 0.3212], ["Si", 0.5012, 0.75, 0.3208], ["Si", 0.7463, 0.4984, 0.3191], ["Si", 0.125, 0.125, 0.2806], ["Si", 0.375, 0.375, 0.2806], ["Si", 0.125, 0.625, 0.2806], ["Si", 0.375, 0.875, 0.2806], ["Si", 0.625, 0.125, 0.2806], ["Si", 0.875, 0.375, 0.2806], ["Si", 0.625, 0.625, 0.2806], ["Si", 0.875, 0.875, 0.2806], ["Si", 0.0, 0.0, 0.2405], ["Si", 0.25, 0.25, 0.2405], ["Si", 0.0, 0.5, 0.2405], ["Si", 0.25, 0.75, 0.2405], ["Si", 0.5, 0.0, 0.2405], ["Si", 0.75, 0.25, 0.2405], ["Si", 0.5, 0.5, 0.2405], ["Si", 0.75, 0.75, 0.2405], ["Si", 0.125, 0.375, 0.2004], ["Si", 0.375, 0.125, 0.2004], ["Si", 0.125, 0.875, 0.2004], ["Si", 0.375, 0.625, 0.2004], ["Si", 0.625, 0.375, 0.2004], ["Si", 0.875, 0.125, 0.2004], ["Si", 0.625, 0.875, 0.2004], ["Si", 0.875, 0.625, 0.2004], ["Si", 0.0, 0.25, 0.1603], ["Si", 0.25, 0.0, 0.1603], ["Si", 0.0, 0.75, 0.1603], ["Si", 0.25, 0.5, 0.1603], ["Si", 0.5, 0.25, 0.1603], ["Si", 0.75, 0.0, 0.1603], ["Si", 0.5, 0.75, 0.1603], ["Si", 0.75, 0.5, 0.1603], ["Si", 0.125, 0.125, 0.1202], ["Si", 0.375, 0.375, 0.1202], ["Si", 0.125, 0.625, 0.1202], ["Si", 0.375, 0.875, 0.1202], ["Si", 0.625, 0.125, 0.1202], ["Si", 0.875, 0.375, 0.1202], ["Si", 0.625, 0.625, 0.1202], ["Si", 0.875, 0.875, 0.1202], ["Si", 0.9996, 0.0023, 0.0824], ["Si", 0.251, 0.253, 0.077], ["Si", 0.9989, 0.4973, 0.0807], ["Si", 0.2526, 0.7525, 0.08], ["Si", 0.4991, 0.0007, 0.0773], ["Si", 0.7499, 0.2493, 0.0809], ["Si", 0.4935, 0.5009, 0.0795], ["Si", 0.7524, 0.7466, 0.0827], ["Si", 0.1231, 0.3866, 0.0372], ["Si", 0.368, 0.121, 0.0335], ["Si", 0.1407, 0.8978, 0.0448], ["Si", 0.3735, 0.6322, 0.0374], ["Si", 0.6181, 0.368, 0.0425], ["Si", 0.8795, 0.1263, 0.0423], ["Si", 0.6405, 0.873, 0.0418], ["Si", 0.8607, 0.6098, 0.043], ["Si", 0.0092, 0.2392, 0.0015], ["Si", 0.207, 0.0275, 0.9938], ["Si", 0.9573, 0.7161, 0.9942], ["Si", 0.2021, 0.5598, 0.0008], ["Si", 0.5118, 0.2428, 0.999], ["Si", 0.8076, 0.9601, 0.0054], ["Si", 0.5353, 0.7314, 0.0033], ["Si", 0.7176, 0.5083, 0.0023], ["O", 0.758, 0.8925, 0.6333], ["O", 0.0222, 0.6845, 0.8955], ["O", 0.3402, 0.2609, 0.4971], ["B", 0.7899, 0.9858, 0.5019], ["O", 0.6043, 0.1476, 0.6994], ["O", 0.4696, 0.8256, 0.8975], ["O", 0.1401, 0.9509, 0.6373], ["B", 0.0584, 0.4885, 0.5119], ["O", 0.6042, 0.1929, 0.4965], ["B", 0.8531, 0.3701, 0.9443], ["O", 0.1208, 0.4028, 0.5335], ["O", 0.1302, 0.2075, 0.5041], ["O", 0.5421, 0.081, 0.8393], ["B", 0.6152, 0.8173, 0.8187], ["B", 0.0798, 0.4994, 0.8392], ["B", 0.6544, 0.0353, 0.8468], ["O", 0.0759, 0.9749, 0.9007], ["O", 0.2611, 0.8715, 0.8889], ["B", 0.8475, 0.5225, 0.7555], ["O", 0.8549, 0.6711, 0.5027], ["O", 0.5613, 0.9891, 0.932], ["B", 0.9254, 0.3484, 0.8713], ["B", 0.6891, 0.1513, 0.7303], ["B", 0.5277, 0.7292, 0.7074], ["B", 0.6167, 0.1588, 0.4563], ["B", 0.2215, 0.8686, 0.6534], ["O", 0.859, 0.3726, 0.9047], ["B", 0.7632, 0.8455, 0.8695], ["B", 0.3326, 0.5655, 0.9267], ["O", 0.7366, 0.7398, 0.6816], ["N", 0.7279, 0.7022, 0.4445], ["O", 0.6235, 0.6186, 0.9882], ["O", 0.6092, 0.156, 0.9747], ["O", 0.5767, 0.5371, 0.4323], ["B", 0.0211, 0.9546, 0.6499], ["O", 0.0202, 0.732, 0.7284], ["O", 0.9368, 0.0212, 0.6293], ["B", 0.0206, 0.9417, 0.8654], ["B", 0.3399, 0.9143, 0.465], ["B", 0.8656, 0.296, 0.7481], ["O", 0.9857, 0.888, 0.6827], ["O", 0.4945, 0.8354, 0.8129], ["B", 0.8147, 0.9982, 0.6219], ["B", 0.1195, 1.0, 0.4564], ["O", 0.934, 0.0171, 0.8497], ["O", 0.5143, 0.7445, 0.6209], ["B", 0.9119, 0.5992, 0.6452], ["O", 0.2124, 0.2348, 0.4406], ["B", 0.3978, 0.3621, 0.5065], ["B", 0.3574, 0.5577, 0.7922], ["O", 0.4892, 0.8225, 0.5564], ["B", 0.8699, 0.1235, 0.8555], ["N", 0.2352, 0.5124, 0.9526], ["B", 0.6748, 0.6956, 0.7624], ["O", 0.4255, 0.0349, 0.7288], ["B", 0.4988, 0.7243, 0.5813], ["O", 0.3704, 0.0556, 0.7956], ["O", 0.8801, 0.3775, 0.4109], ["N", 0.5403, 0.0778, 0.4375], ["B", 0.4426, 0.3744, 0.9309], ["O", 0.9264, 0.8655, 0.9983], ["O", 0.7185, 0.2197, 0.4396], ["B", 0.3969, 0.7897, 0.7918], ["B", 0.3025, 0.4498, 0.8248], ["N", 0.2238, 0.9685, 0.4697], ["B", 0.0517, 0.6175, 0.7413], ["O", 0.1817, 0.4277, 0.8342], ["B", 0.0897, 0.2795, 0.5345], ["O", 0.7438, 0.1195, 0.8574], ["B", 0.79, 0.781, 0.6472], ["B", 0.2032, 0.4956, 0.7031], ["B", 0.7921, 0.7542, 0.4792], ["O", 0.8639, 0.5629, 0.6812], ["N", 0.76, 0.6165, 0.7419], ["O", 0.8562, 0.2689, 0.6072], ["O", 0.3433, 0.864, 0.7644], ["O", 0.4492, 0.6824, 0.5038], ["O", 0.9344, 0.4702, 0.5077], ["O", 0.2072, 0.6954, 0.4408], ["O", 0.802, 0.2004, 0.7325], ["O", 0.5847, 0.7571, 0.7423], ["O", 0.4585, 0.3511, 0.9698], ["B", 0.379, 0.985, 0.7632], ["O", 0.431, 0.4952, 0.9183], ["B", 0.0605, 0.4305, 0.6442], ["O", 0.8738, 0.707, 0.628], ["O", 0.3862, 0.3825, 0.4136], ["O", 0.0882, 0.6249, 0.8326], ["O", 0.1055, 0.6794, 0.9967], ["O", 0.1221, 0.0919, 0.7388], ["O", 0.4216, 0.5267, 0.7588], ["B", 0.4227, 0.0971, 0.8291], ["O", 0.8714, 0.8675, 0.4074], ["O", 0.4863, 0.822, 0.6846], ["O", 0.3254, 0.4787, 0.6977], ["B", 0.058, 0.1814, 0.7451], ["N", 0.3785, 0.8745, 0.4244], ["O", 0.627, 0.0834, 0.7591], ["O", 0.0193, 0.2289, 0.563], ["N", 0.8222, 0.7844, 0.895], ["O", 0.126, 0.5808, 0.4944], ["O", 0.3483, 0.679, 0.8018], ["O", 0.35, 0.168, 0.8527], ["O", 0.7453, 0.0811, 0.6017], ["B", 0.6935, 0.1803, 0.5232], ["O", 0.2315, 0.9604, 0.9514], ["B", 0.6788, 0.5796, 0.4512], ["O", 0.1651, 0.5684, 0.7338], ["O", 0.0469, 0.8357, 0.845], ["B", 0.4148, 0.539, 0.7188], ["B", 0.1759, 0.4153, 0.935], ["B", 0.4522, 0.8005, 0.5182], ["B", 0.0517, 0.7166, 0.8574], ["B", 0.7694, 0.1974, 0.5886], ["O", 0.3871, 0.3805, 0.8446], ["O", 0.8077, 0.4022, 0.7578], ["B", 0.0673, 0.8068, 0.6996], ["O", 0.7906, 0.096, 0.5166], ["O", 0.4953, 0.6099, 0.6982], ["O", 0.0003, 0.5307, 0.628], ["O", 0.7021, 0.2426, 0.5578], ["O", 0.3107, 0.6758, 0.9104], ["B", 0.2281, 0.2335, 0.4804], ["O", 0.9297, 0.2335, 0.8552], ["O", 0.9691, 0.5451, 0.7612], ["B", 0.8433, 0.5483, 0.4959], ["O", 0.0589, 0.3223, 0.6248], ["O", 0.768, 0.4441, 0.9622], ["O", 0.9917, 0.28, 0.7527], ["B", 0.7838, 0.6401, 0.701], ["B", 0.4436, 0.8063, 0.6469], ["O", 0.7555, 0.9997, 0.9618], ["O", 0.4875, 0.8095, 0.9655], ["O", 0.0386, 0.5565, 0.432], ["O", 0.4149, 0.8972, 0.4967], ["O", 0.927, 0.2947, 0.9661], ["B", 0.5383, 0.0823, 0.7282], ["O", 0.7397, 0.5041, 0.4773], ["O", 0.9032, 0.6761, 0.9521], ["B", 0.1248, 0.6125, 0.4554], ["O", 0.108, 0.1367, 0.9854], ["B", 0.4641, 0.5819, 0.5289], ["O", 0.121, 0.4398, 0.679], ["B", 0.6409, 0.0491, 0.9563], ["B", 0.9774, 0.2754, 0.598], ["B", 0.3498, 0.7882, 0.8984], ["O", 0.1842, 0.7956, 0.6849], ["B", 0.3873, 0.2775, 0.8676], ["O", 0.4323, 0.2793, 0.9054], ["B", 0.1878, 0.9368, 0.9139], ["O", 0.6829, 0.7229, 0.802], ["O", 0.1315, 0.3291, 0.917], ["B", 0.9142, 0.7164, 0.9137], ["N", 0.6817, 0.9036, 0.8443], ["O", 0.3322, 0.8541, 0.6362], ["B", 0.5117, 0.8746, 0.9319], ["N", 0.792, 0.8778, 0.4885], ["N", 0.4483, 0.4627, 0.5154], ["O", 0.4938, 0.6063, 0.568], ["O", 0.9729, 0.4482, 0.8517], ["O", 0.0137, 0.0292, 0.4407]]}, "definitions": "The barrier for holes is the channel's valence edge less the insulator's, and that for electrons is the insulator's conduction edge less the channel's. By our own rule, the glass's valence edge passes over one filled level for every 20 anions, which in oxides usually puts it 0.2 to 0.7 eV under the highest, and with nitrogen can put it further. Its conduction edge passes over up to as many empty levels that are spread over fewer than ten atoms.", "run_times": ["r²SCAN and HSE06 on the channel's crystal in our DFT code (8 atoms): 26 s on 16 vCPUs (Intel Xeon).", "melt, quench and vibrations of the glass with PET-MAD, 6 runs (136 atoms): 3,116 to 3,662 s each on 4 vCPUs (AMD EPYC).", "r²SCAN relaxation of the glass in our DFT code, 6 runs (136 atoms): 267 to 614 s each on 16 vCPUs (AMD EPYC).", "levels of the glass in our DFT code, once with HSE06 and twice with dielectric-dependent PBE0, 6 runs (136 atoms): 263 to 459 s each on 16 vCPUs (AMD EPYC, Intel Xeon).", "melt and quench of the insulator on the channel with PET-MAD, 10 runs (249 atoms): 775 to 1,265 s each on 16 vCPUs (AMD EPYC, Intel Xeon).", "r²SCAN relaxation of the stack in our DFT code, 10 runs (249 atoms): 181 to 409 s each on 16 vCPUs (AMD EPYC, Intel Xeon)."]}